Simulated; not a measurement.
{"material": "amorphous Hf₀.₈Zr₀.₂O₁.₂₂N₀.₅₂ on Ge", "family": "amorphous insulators on silicon, germanium and other cubic channels", "design": {"channel": "Ge", "host": "Hf", "guest": "Zr", "share": 0.2, "nitrogen": 0.3}, "what": "one periodic stack of amorphous Hf₀.₈Zr₀.₂O₁.₂₂N₀.₅₂ and Ge(001), with two interfaces", "formula": "Hf37Zr9Ge88N28O66", "method": "A stack is periodic, with two abrupt interfaces on Ge(001), and has no native oxide, interlayer, hydrogen or fixed charge. The insulator has just enough extra anions to take the electrons of the faces' cut bonds. The insulator was melted and quenched between the faces by the learned potential PET-MAD, with every mass set to 25 u, under restraints that keep the channel whole, its back bonds free of anions, the anions apart and the film unpolarised. Then r²SCAN relaxed it for up to about eight steps at one k-point, with the channel's inner planes held, and lined up the two sides by the potentials at their atoms. The insulator's edges are medians over 6 cells of the glass alone, which PET-MAD quenched and r²SCAN relaxed. They are from PBE0 with 1/ε∞ of exact exchange, in one snapshot of PET-MAD's zero-point and 300 K vibrations. The channel's edges are HSE06's at r²SCAN's lattice, with the valence edge raised as spin–orbit coupling raises r²SCAN's. The code is our DFT code, but for the channel's lattice and spin–orbit shift and the glass's ε∞, which are VASP's.", "check_against_measurements": {"summary": "This method failed its check, against internal photoemission from one group on 12 channels and photoemission from seven groups on silicon. Between channels, a change in the insulator's conduction edge over the channel's valence edge was 0.68 eV off (root mean square), where 0.5 was allowed and predicting no change gives 0.70. A change of insulator was 0.69 eV off for electrons, against 0.64, and 0.87 for holes, against 0.92. Without silica, both were about twice as far off as predicting no change. Against internal photoemission, the conduction edges of insulators other than silica lay 0.5 eV too low on silicon, on average, and 0.5 eV too high on germanium. Barriers for holes were 0.7 eV too high on average, and Al₂O₃'s and HfO₂'s on silicon 0.9 to 2.3 eV too high. Nine of the alloy channels weren't compared, SiGe among them. The channel's gap, which the barrier for electrons subtracts, is unchecked, as are the density, the permittivity and the bonds.", "properties": {}}, "caveats": ["The potential feels no long-range field, and it sets where the ions near the interface end up, and so the interface's dipole. Melting eight pairs again in r²SCAN moved their mean barriers by up to 0.7 eV, and the standard errors leave that out.", "A stack has a gap if r²SCAN gives it over 0.3 eV at its one k-point. The others are averaged in, and the mean is unsound if they are the majority.", "By our own rule, a cell is partly crystallised if its cations' strongest Bragg peak is over half a perfect crystal's. Glassy ones have 0.15 to 0.4 of it, and some lie between.", "The hybrid's gaps of these glasses can miss those of real films by about 2 eV either way. Silica's is 9.9 eV against a measured 8.9 (Afanas'ev and Stesmans, 2000)."], "against_photoemission": "This very pair wasn't compared. In the check's HfO₂ on Ge, the insulator's conduction edge over the channel's valence edge is 0.52 eV above one group's measured value, and the barrier for holes is within 0.1 eV of what follows from that group's gap of the insulator. Nitrogen moves the valence edge, and this design may miss by another amount.", "this_stack": {"electron_barrier_ev": 1.371, "hole_barrier_ev": 2.328, "r2scan_gap_at_one_k_point_ev": 0.661}, "mean_of_all_stacks": {"electron_barrier_ev": 1.914, "hole_barrier_ev": 1.787, "percent_with_a_gap": 50.0}, "partly_crystallised": false, "strongest_bragg_peak_of_the_cations": 0.295, "mean_atom_of_the_channel_faces": {"bonds_to_insulator_anions": 2.062, "bonds_to_insulator_cations": 0.062, "bonds_along_the_face": 0.0, "share_with_under_four_bonds": 0.0}, "largest_force_left_ev_angstrom": 0.088, "quench_ps": 14.1, "structure_from_learned_potential": {"lattice_angstrom": [[11.361, 0.0, 0.0], [0.0, 11.361, 0.0], [0.0, 0.0, 30.224]], "sites_fractional": [["Ge", 0.9671, 0.9928, 0.4718], ["Ge", 0.2647, 0.2861, 0.4607], ["Ge", 0.9995, 0.5259, 0.4854], ["Ge", 0.2264, 0.7202, 0.4779], ["Ge", 0.523, 0.0076, 0.4626], ["Ge", 0.708, 0.2496, 0.4815], ["Ge", 0.4755, 0.4772, 0.4689], ["Ge", 0.7842, 0.7699, 0.4825], ["Ge", 0.114, 0.4017, 0.4247], ["Ge", 0.37, 0.125, 0.4224], ["Ge", 0.1183, 0.8727, 0.4294], ["Ge", 0.3688, 0.6246, 0.4252], ["Ge", 0.6203, 0.3751, 0.4224], ["Ge", 0.8669, 0.1471, 0.429], ["Ge", 0.6412, 0.8618, 0.4232], ["Ge", 0.8809, 0.6312, 0.4287], ["Ge", 0.0013, 0.2579, 0.3792], ["Ge", 0.245, 0.9943, 0.3784], ["Ge", 0.0014, 0.7499, 0.3779], ["Ge", 0.248, 0.5054, 0.3753], ["Ge", 0.4989, 0.2477, 0.3754], ["Ge", 0.7548, 0.0055, 0.3781], ["Ge", 0.5, 0.7493, 0.378], ["Ge", 0.7527, 0.5035, 0.3793], ["Ge", 0.125, 0.125, 0.3289], ["Ge", 0.375, 0.375, 0.3289], ["Ge", 0.125, 0.625, 0.3289], ["Ge", 0.375, 0.875, 0.3289], ["Ge", 0.625, 0.125, 0.3289], ["Ge", 0.875, 0.375, 0.3289], ["Ge", 0.625, 0.625, 0.3289], ["Ge", 0.875, 0.875, 0.3289], ["Ge", 0.0, 0.0, 0.2819], ["Ge", 0.25, 0.25, 0.2819], ["Ge", 0.0, 0.5, 0.2819], ["Ge", 0.25, 0.75, 0.2819], ["Ge", 0.5, 0.0, 0.2819], ["Ge", 0.75, 0.25, 0.2819], ["Ge", 0.5, 0.5, 0.2819], ["Ge", 0.75, 0.75, 0.2819], ["Ge", 0.125, 0.375, 0.2349], ["Ge", 0.375, 0.125, 0.2349], ["Ge", 0.125, 0.875, 0.2349], ["Ge", 0.375, 0.625, 0.2349], ["Ge", 0.625, 0.375, 0.2349], ["Ge", 0.875, 0.125, 0.2349], ["Ge", 0.625, 0.875, 0.2349], ["Ge", 0.875, 0.625, 0.2349], ["Ge", 0.0, 0.25, 0.1879], ["Ge", 0.25, 0.0, 0.1879], ["Ge", 0.0, 0.75, 0.1879], ["Ge", 0.25, 0.5, 0.1879], ["Ge", 0.5, 0.25, 0.1879], ["Ge", 0.75, 0.0, 0.1879], ["Ge", 0.5, 0.75, 0.1879], ["Ge", 0.75, 0.5, 0.1879], ["Ge", 0.125, 0.125, 0.141], ["Ge", 0.375, 0.375, 0.141], ["Ge", 0.125, 0.625, 0.141], ["Ge", 0.375, 0.875, 0.141], ["Ge", 0.625, 0.125, 0.141], ["Ge", 0.875, 0.375, 0.141], ["Ge", 0.625, 0.625, 0.141], ["Ge", 0.875, 0.875, 0.141], ["Ge", 0.0051, 0.997, 0.0933], ["Ge", 0.256, 0.2444, 0.0944], ["Ge", 0.0051, 0.4915, 0.0935], ["Ge", 0.261, 0.7427, 0.0933], ["Ge", 0.5069, 0.9945, 0.0921], ["Ge", 0.7565, 0.2482, 0.0919], ["Ge", 0.5028, 0.4973, 0.0917], ["Ge", 0.7525, 0.7486, 0.0927], ["Ge", 0.1266, 0.3578, 0.0473], ["Ge", 0.3863, 0.1266, 0.0476], ["Ge", 0.1474, 0.8803, 0.0504], ["Ge", 0.3785, 0.6177, 0.0413], ["Ge", 0.6255, 0.3678, 0.0447], ["Ge", 0.887, 0.1239, 0.044], ["Ge", 0.6419, 0.8812, 0.0421], ["Ge", 0.8882, 0.6269, 0.0489], ["Ge", 0.0419, 0.209, 0.9945], ["Ge", 0.2618, 0.0095, 0.9998], ["Ge", 0.0203, 0.7585, 0.0069], ["Ge", 0.2297, 0.495, 0.9995], ["Ge", 0.5172, 0.2286, 0.9954], ["Ge", 0.7524, 0.0271, 0.9929], ["Ge", 0.5254, 0.7377, 0.9959], ["Ge", 0.7441, 0.5148, 0.0049], ["O", 0.5797, 0.8919, 0.5937], ["Hf", 0.9426, 0.4293, 0.595], ["O", 0.6423, 0.319, 0.6674], ["O", 0.7184, 0.0868, 0.8384], ["Hf", 0.3995, 0.8933, 0.5612], ["Hf", 0.3121, 0.2665, 0.8229], ["Hf", 0.2076, 0.1364, 0.5474], ["N", 0.7662, 0.4401, 0.6059], ["N", 0.5488, 0.5463, 0.8744], ["Hf", 0.4922, 0.8949, 0.6578], ["O", 0.001, 0.2764, 0.9411], ["Hf", 0.4116, 0.8625, 0.8974], ["O", 0.6678, 0.8504, 0.6786], ["O", 0.9943, 0.5824, 0.7142], ["N", 0.2755, 0.5718, 0.6052], ["N", 0.6659, 0.3267, 0.5332], ["Hf", 0.7241, 0.2517, 0.5993], ["O", 0.2657, 0.1856, 0.8832], ["O", 0.4041, 0.8018, 0.7067], ["Hf", 0.1211, 0.6152, 0.9205], ["Zr", 0.158, 0.5268, 0.7535], ["Hf", 0.8835, 0.7285, 0.836], ["O", 0.269, 0.6819, 0.889], ["O", 0.912, 0.2548, 0.6081], ["O", 0.5412, 0.9746, 0.8813], ["Hf", 0.3967, 0.1497, 0.6365], ["Hf", 0.9788, 0.9692, 0.5777], ["Hf", 0.4488, 0.5998, 0.5776], ["N", 0.487, 0.2587, 0.9379], ["N", 0.79, 0.0286, 0.9313], ["N", 0.8108, 0.918, 0.5973], ["O", 0.2527, 0.9131, 0.8614], ["Zr", 0.0356, 0.2052, 0.6563], ["Zr", 0.168, 0.9579, 0.6546], ["Hf", 0.3795, 0.5868, 0.8479], ["N", 0.9072, 0.4711, 0.5305], ["O", 0.8923, 0.265, 0.8507], ["O", 0.8274, 0.6971, 0.6482], ["N", 0.2325, 0.4573, 0.9409], ["Hf", 0.8119, 0.9671, 0.6636], ["O", 0.7789, 0.8721, 0.7737], ["O", 0.6298, 0.1072, 0.4894], ["O", 0.1001, 0.099, 0.5969], ["N", 0.4911, 0.0575, 0.6869], ["Hf", 0.4901, 0.0816, 0.7514], ["O", 0.365, 0.3076, 0.6759], ["O", 0.741, 0.1229, 0.6501], ["Zr", 0.6282, 0.122, 0.9118], ["Zr", 0.9727, 0.9569, 0.7549], ["Hf", 0.2534, 0.2386, 0.7219], ["O", 0.0246, 0.4682, 0.8964], ["O", 0.7301, 0.5562, 0.7055], ["O", 0.1727, 0.7625, 0.6733], ["O", 0.7765, 0.4907, 0.9463], ["O", 0.4647, 0.4316, 0.6046], ["Hf", 0.1609, 0.7752, 0.8316], ["Hf", 0.4392, 0.7499, 0.7705], ["N", 0.8453, 0.9153, 0.5025], ["Hf", 0.758, 0.7345, 0.722], ["O", 0.9809, 0.018, 0.6493], ["Hf", 0.1454, 0.3347, 0.9065], ["O", 0.6374, 0.623, 0.9819], ["O", 0.1025, 0.3589, 0.6294], ["N", 0.9914, 0.0816, 0.8049], ["O", 0.8764, 0.3453, 0.6926], ["Hf", 0.2, 0.0379, 0.9085], ["O", 0.1328, 0.3017, 0.8383], ["O", 0.5206, 0.9269, 0.7815], ["N", 0.6217, 0.1145, 0.9804], ["O", 0.6289, 0.1882, 0.7576], ["O", 0.5254, 0.7559, 0.9342], ["N", 0.0363, 0.6934, 0.8663], ["Zr", 0.9098, 0.878, 0.9285], ["O", 0.3106, 0.0105, 0.5266], ["N", 0.6128, 0.6121, 0.6027], ["O", 0.6099, 0.7164, 0.7607], ["O", 0.0505, 0.0308, 0.52], ["O", 0.848, 0.9007, 0.8561], ["N", 0.3481, 0.9781, 0.6197], ["O", 0.543, 0.1909, 0.5945], ["N", 0.1577, 0.1145, 0.9714], ["O", 0.5289, 0.9284, 0.5153], ["Hf", 0.4776, 0.323, 0.5518], ["N", 0.3349, 0.1498, 0.771], ["O", 0.4096, 0.757, 0.6161], ["Hf", 0.0104, 0.2583, 0.792], ["O", 0.0151, 0.8139, 0.7949], ["O", 0.0594, 0.7755, 0.9479], ["O", 0.5031, 0.262, 0.8327], ["N", 0.0854, 0.8377, 0.5973], ["N", 0.3143, 0.2559, 0.5832], ["O", 0.116, 0.9604, 0.7197], ["N", 0.5264, 0.5263, 0.5233], ["Hf", 0.7116, 0.5144, 0.5465], ["O", 0.9015, 0.8718, 0.9942], ["Hf", 0.7522, 0.2213, 0.7074], ["N", 0.1141, 0.6301, 0.5084], ["O", 0.0276, 0.0034, 0.8982], ["Hf", 0.2771, 0.3967, 0.6272], ["O", 0.4706, 0.5758, 0.7899], ["O", 0.3081, 0.7473, 0.5344], ["O", 0.2297, 0.5152, 0.6932], ["Zr", 0.0027, 0.699, 0.6648], ["N", 0.2503, 0.6596, 0.789], ["O", 0.2514, 0.3778, 0.7698], ["Hf", 0.6762, 0.6379, 0.9127], ["O", 0.1173, 0.6081, 0.9903], ["O", 0.0249, 0.5908, 0.6102], ["N", 0.3214, 0.9453, 0.9475], ["O", 0.3429, 0.4169, 0.8593], ["O", 0.7927, 0.5464, 0.8614], ["O", 0.6972, 0.4306, 0.7868], ["N", 0.2124, 0.1361, 0.6679], ["Hf", 0.8986, 0.0779, 0.8604], ["Hf", 0.5156, 0.3651, 0.8879], ["Hf", 0.8592, 0.4644, 0.7433], ["Hf", 0.6238, 0.493, 0.6559], ["Zr", 0.6683, 0.9088, 0.8233], ["O", 0.1588, 0.241, 0.5005], ["O", 0.0741, 0.2431, 0.7273], ["O", 0.4373, 0.7681, 0.838], ["Zr", 0.3248, 0.6564, 0.6686], ["O", 0.8506, 0.0693, 0.7203], ["O", 0.9078, 0.8331, 0.7036], ["O", 0.8378, 0.2794, 0.7691], ["O", 0.0079, 0.4463, 0.7805], ["O", 0.4752, 0.5699, 0.6792], ["Hf", 0.6449, 0.585, 0.8099], ["N", 0.7438, 0.7038, 0.5353], ["O", 0.821, 0.6348, 0.7794], ["N", 0.6901, 0.304, 0.885], ["O", 0.6829, 0.7406, 0.8481], ["O", 0.7813, 0.1261, 0.5563], ["Hf", 0.6986, 0.2641, 0.8161], ["Hf", 0.1497, 0.6791, 0.5737], ["Hf", 0.7039, 0.9823, 0.5433], ["O", 0.8233, 0.7309, 0.9143], ["Hf", 0.7192, 0.7561, 0.6002], ["Hf", 0.8514, 0.4042, 0.8944], ["N", 0.3877, 0.3518, 0.4914]]}, "structure_after_r2scan": {"lattice_angstrom": [[11.361, 0.0, 0.0], [0.0, 11.361, 0.0], [0.0, 0.0, 30.224]], "sites_fractional": [["Ge", 0.9655, 0.9899, 0.4698], ["Ge", 0.2609, 0.2826, 0.4594], ["Ge", 0.9977, 0.5231, 0.4834], ["Ge", 0.2217, 0.7176, 0.4767], ["Ge", 0.5187, 0.0071, 0.4609], ["Ge", 0.7038, 0.2477, 0.4784], ["Ge", 0.4707, 0.4749, 0.4669], ["Ge", 0.7798, 0.77, 0.48], ["Ge", 0.1125, 0.3985, 0.4238], ["Ge", 0.3651, 0.1225, 0.4221], ["Ge", 0.1161, 0.8713, 0.4286], ["Ge", 0.3652, 0.6239, 0.4245], ["Ge", 0.6168, 0.3754, 0.4211], ["Ge", 0.8675, 0.1453, 0.4289], ["Ge", 0.6368, 0.8628, 0.4224], ["Ge", 0.8787, 0.6305, 0.4282], ["Ge", 0.9998, 0.2558, 0.378], ["Ge", 0.2437, 0.9924, 0.3772], ["Ge", 0.0004, 0.7476, 0.377], ["Ge", 0.2458, 0.5037, 0.3745], ["Ge", 0.4961, 0.2455, 0.3749], ["Ge", 0.754, 0.005, 0.3778], ["Ge", 0.4984, 0.7483, 0.3771], ["Ge", 0.7517, 0.5025, 0.3782], ["Ge", 0.125, 0.125, 0.3289], ["Ge", 0.375, 0.375, 0.3289], ["Ge", 0.125, 0.625, 0.3289], ["Ge", 0.375, 0.875, 0.3289], ["Ge", 0.625, 0.125, 0.3289], ["Ge", 0.875, 0.375, 0.3289], ["Ge", 0.625, 0.625, 0.3289], ["Ge", 0.875, 0.875, 0.3289], ["Ge", 0.0, 0.0, 0.2819], ["Ge", 0.25, 0.25, 0.2819], ["Ge", 0.0, 0.5, 0.2819], ["Ge", 0.25, 0.75, 0.2819], ["Ge", 0.5, 0.0, 0.2819], ["Ge", 0.75, 0.25, 0.2819], ["Ge", 0.5, 0.5, 0.2819], ["Ge", 0.75, 0.75, 0.2819], ["Ge", 0.125, 0.375, 0.2349], ["Ge", 0.375, 0.125, 0.2349], ["Ge", 0.125, 0.875, 0.2349], ["Ge", 0.375, 0.625, 0.2349], ["Ge", 0.625, 0.375, 0.2349], ["Ge", 0.875, 0.125, 0.2349], ["Ge", 0.625, 0.875, 0.2349], ["Ge", 0.875, 0.625, 0.2349], ["Ge", 0.0, 0.25, 0.1879], ["Ge", 0.25, 0.0, 0.1879], ["Ge", 0.0, 0.75, 0.1879], ["Ge", 0.25, 0.5, 0.1879], ["Ge", 0.5, 0.25, 0.1879], ["Ge", 0.75, 0.0, 0.1879], ["Ge", 0.5, 0.75, 0.1879], ["Ge", 0.75, 0.5, 0.1879], ["Ge", 0.125, 0.125, 0.141], ["Ge", 0.375, 0.375, 0.141], ["Ge", 0.125, 0.625, 0.141], ["Ge", 0.375, 0.875, 0.141], ["Ge", 0.625, 0.125, 0.141], ["Ge", 0.875, 0.375, 0.141], ["Ge", 0.625, 0.625, 0.141], ["Ge", 0.875, 0.875, 0.141], ["Ge", 0.0035, 0.9986, 0.0935], ["Ge", 0.2527, 0.2467, 0.0943], ["Ge", 0.0021, 0.4938, 0.0934], ["Ge", 0.2577, 0.7454, 0.0931], ["Ge", 0.5056, 0.9956, 0.0921], ["Ge", 0.7546, 0.2493, 0.0922], ["Ge", 0.5001, 0.4996, 0.0918], ["Ge", 0.7501, 0.7491, 0.0926], ["Ge", 0.1219, 0.3596, 0.0465], ["Ge", 0.3822, 0.1273, 0.0477], ["Ge", 0.1423, 0.8818, 0.0493], ["Ge", 0.3725, 0.6179, 0.0406], ["Ge", 0.6208, 0.3674, 0.045], ["Ge", 0.8815, 0.1219, 0.0442], ["Ge", 0.639, 0.8817, 0.0416], ["Ge", 0.8844, 0.6275, 0.0475], ["Ge", 0.033, 0.211, 0.9944], ["Ge", 0.2549, 0.0148, 0.9993], ["Ge", 0.013, 0.7617, 0.0063], ["Ge", 0.2216, 0.4982, 0.9989], ["Ge", 0.5141, 0.2269, 0.9959], ["Ge", 0.7487, 0.0253, 0.9932], ["Ge", 0.5222, 0.7361, 0.9972], ["Ge", 0.7386, 0.5143, 0.0056], ["O", 0.5731, 0.8862, 0.5921], ["Hf", 0.9376, 0.4269, 0.5935], ["O", 0.6371, 0.316, 0.6658], ["O", 0.712, 0.0852, 0.8379], ["Hf", 0.3947, 0.8906, 0.5599], ["Hf", 0.3034, 0.2664, 0.8222], ["Hf", 0.2015, 0.1317, 0.5452], ["N", 0.7604, 0.4366, 0.603], ["N", 0.5408, 0.5451, 0.8743], ["Hf", 0.4861, 0.8887, 0.657], ["O", 0.989, 0.2767, 0.9408], ["Hf", 0.4059, 0.8626, 0.8978], ["O", 0.661, 0.8477, 0.6781], ["O", 0.9835, 0.58, 0.7132], ["N", 0.2694, 0.5678, 0.6037], ["N", 0.6627, 0.3232, 0.5303], ["Hf", 0.7213, 0.2481, 0.5972], ["O", 0.2566, 0.1855, 0.8828], ["O", 0.3984, 0.7951, 0.7059], ["Hf", 0.1102, 0.6148, 0.92], ["Zr", 0.1487, 0.5269, 0.7539], ["Hf", 0.8749, 0.7299, 0.8337], ["O", 0.2565, 0.6809, 0.8879], ["O", 0.9072, 0.2523, 0.6058], ["O", 0.5368, 0.9724, 0.8818], ["Hf", 0.3939, 0.1468, 0.6351], ["Hf", 0.9716, 0.9693, 0.5754], ["Hf", 0.4442, 0.5959, 0.5765], ["N", 0.4814, 0.2554, 0.9379], ["N", 0.784, 0.0274, 0.9316], ["N", 0.8038, 0.9146, 0.5955], ["O", 0.2456, 0.9135, 0.8617], ["Zr", 0.0306, 0.2023, 0.655], ["Zr", 0.1624, 0.9562, 0.6513], ["Hf", 0.3714, 0.5863, 0.8483], ["N", 0.9047, 0.4688, 0.5289], ["O", 0.8842, 0.2639, 0.8493], ["O", 0.8213, 0.6946, 0.6461], ["N", 0.2234, 0.458, 0.9403], ["Hf", 0.8053, 0.9637, 0.6617], ["O", 0.7737, 0.8661, 0.775], ["O", 0.6268, 0.1053, 0.487], ["O", 0.0962, 0.0952, 0.5956], ["N", 0.485, 0.0528, 0.6861], ["Hf", 0.4821, 0.0795, 0.7504], ["O", 0.3593, 0.3054, 0.6737], ["O", 0.7362, 0.1201, 0.6484], ["Zr", 0.6232, 0.1216, 0.9124], ["Zr", 0.9678, 0.9554, 0.753], ["Hf", 0.2471, 0.2408, 0.7205], ["O", 0.0172, 0.4662, 0.8952], ["O", 0.7219, 0.5546, 0.7043], ["O", 0.1645, 0.7596, 0.6697], ["O", 0.7687, 0.486, 0.947], ["O", 0.4582, 0.4275, 0.6019], ["Hf", 0.1532, 0.7752, 0.8321], ["Hf", 0.4328, 0.7502, 0.7707], ["N", 0.843, 0.914, 0.5007], ["Hf", 0.7499, 0.7323, 0.7219], ["O", 0.973, 0.0156, 0.647], ["Hf", 0.1367, 0.3326, 0.9069], ["O", 0.6326, 0.6222, 0.9827], ["O", 0.0972, 0.357, 0.6282], ["N", 0.9843, 0.0799, 0.8039], ["O", 0.8691, 0.3422, 0.6912], ["Hf", 0.1924, 0.0378, 0.9079], ["O", 0.1232, 0.2993, 0.8379], ["O", 0.5136, 0.9264, 0.7812], ["N", 0.619, 0.114, 0.9809], ["O", 0.6206, 0.1858, 0.7562], ["O", 0.5149, 0.7545, 0.936], ["N", 0.0251, 0.6939, 0.8659], ["Zr", 0.9025, 0.8765, 0.9274], ["O", 0.3069, 0.0077, 0.5251], ["N", 0.6088, 0.6083, 0.6007], ["O", 0.602, 0.714, 0.7601], ["O", 0.0478, 0.0303, 0.5181], ["O", 0.84, 0.9004, 0.8565], ["N", 0.343, 0.9753, 0.619], ["O", 0.5386, 0.1865, 0.592], ["N", 0.1503, 0.12, 0.9705], ["O", 0.5238, 0.9281, 0.5136], ["Hf", 0.4729, 0.3191, 0.5493], ["N", 0.327, 0.1515, 0.7693], ["O", 0.4017, 0.7544, 0.6147], ["Hf", 0.0031, 0.2576, 0.7908], ["O", 0.0093, 0.8132, 0.7944], ["O", 0.0528, 0.777, 0.9474], ["O", 0.4952, 0.2603, 0.8319], ["N", 0.081, 0.8393, 0.5941], ["N", 0.3103, 0.252, 0.5809], ["O", 0.1091, 0.9566, 0.7173], ["N", 0.52, 0.5226, 0.5218], ["Hf", 0.7077, 0.5116, 0.5437], ["O", 0.894, 0.8733, 0.9935], ["Hf", 0.7448, 0.2173, 0.706], ["N", 0.1105, 0.6282, 0.5071], ["O", 0.0205, 0.0038, 0.8977], ["Hf", 0.2719, 0.3914, 0.6242], ["O", 0.4623, 0.5765, 0.7905], ["O", 0.3038, 0.7453, 0.5325], ["O", 0.2217, 0.5163, 0.6941], ["Zr", 0.9944, 0.6947, 0.6638], ["N", 0.2419, 0.659, 0.7896], ["O", 0.2417, 0.3769, 0.7697], ["Hf", 0.67, 0.6345, 0.9131], ["O", 0.1066, 0.6082, 0.99], ["O", 0.0198, 0.5902, 0.6085], ["N", 0.3146, 0.9483, 0.9475], ["O", 0.3364, 0.4159, 0.8589], ["O", 0.7834, 0.5434, 0.8622], ["O", 0.6897, 0.4291, 0.7868], ["N", 0.2053, 0.1361, 0.6663], ["Hf", 0.8925, 0.0776, 0.8593], ["Hf", 0.5074, 0.3626, 0.8877], ["Hf", 0.8495, 0.4613, 0.7423], ["Hf", 0.6183, 0.4901, 0.6543], ["Zr", 0.661, 0.9082, 0.8239], ["O", 0.1554, 0.2415, 0.5], ["O", 0.0679, 0.241, 0.7264], ["O", 0.4305, 0.7681, 0.8387], ["Zr", 0.3164, 0.6526, 0.6672], ["O", 0.8439, 0.0653, 0.719], ["O", 0.8993, 0.83, 0.7029], ["O", 0.8295, 0.2764, 0.7675], ["O", 0.9977, 0.4439, 0.7796], ["O", 0.4682, 0.5656, 0.6755], ["Hf", 0.637, 0.5829, 0.8103], ["N", 0.7409, 0.6999, 0.5325], ["O", 0.8129, 0.6314, 0.7788], ["N", 0.6813, 0.3011, 0.884], ["O", 0.6772, 0.7385, 0.8478], ["O", 0.778, 0.1214, 0.5543], ["Hf", 0.6901, 0.2622, 0.8148], ["Hf", 0.1448, 0.6781, 0.5725], ["Hf", 0.6989, 0.9797, 0.5405], ["O", 0.8129, 0.7303, 0.9155], ["Hf", 0.7143, 0.7525, 0.5975], ["Hf", 0.8439, 0.4013, 0.8945], ["N", 0.3852, 0.3474, 0.489]]}, "definitions": "The barrier for holes is the channel's valence edge less the insulator's, and that for electrons is the insulator's conduction edge less the channel's. By our own rule, the glass's valence edge passes over one filled level for every 20 anions, which in oxides usually puts it 0.2 to 0.7 eV under the highest, and with nitrogen can put it further. Its conduction edge passes over up to as many empty levels that are spread over fewer than ten atoms.", "run_times": ["r²SCAN and HSE06 on the channel's crystal in our DFT code (8 atoms): 44 s on 16 vCPUs (Intel Xeon).", "melt, quench and vibrations of the glass with PET-MAD, 6 runs (96 atoms): 1,686 to 1,730 s each on 4 vCPUs (AMD EPYC).", "r²SCAN relaxation of the glass in our DFT code, 6 runs (96 atoms): 181 to 949 s each on 16 vCPUs (AMD EPYC, Intel Xeon).", "levels of the glass in our DFT code, once with HSE06 and twice with dielectric-dependent PBE0, 6 runs (96 atoms): 407 to 654 s each on 16 vCPUs (AMD EPYC, Intel Xeon).", "melt and quench of the insulator on the channel with PET-MAD, 10 runs (228 atoms): 990 to 1,280 s each on 16 vCPUs (AMD EPYC).", "r²SCAN relaxation of the stack in our DFT code, 10 runs (228 atoms): 233 to 1,246 s each on 16 vCPUs (AMD EPYC, Intel Xeon)."]}